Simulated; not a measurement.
{"formula": "La2FeC", "space_group": "Immm", "property": "one free layer's structure and bands, and the energy to peel it off the crystal", "method": {"name": "r²SCAN+rVV10", "program": "dft", "known_error": "Layers with moments or a Hubbard U are all but untested against measurement, and in our tests of r²SCAN+rVV10 on others its exfoliation energies lay within the wide scatter of measurements for three crystals and 35% under the one measurement for a fourth, and of gapless layers only graphene has been compared, whose work function it put 0.3 eV too low."}, "notes": ["Those differ slightly, which adds to the error of any difference between the runs, and can by itself fail a check.", "The layer's values leave out spin–orbit coupling.", "The free layer keeps the order of spins that it has within the crystal, and no other was tried.", "r²SCAN can give a metal moments that the real one lacks, so the layer's may be false, and so may the bands that it has with them.", "The crystal's spins or orbitals distort it. The bulk structure given here averages that out, but the layer keeps it, and its strain and contacts are counted from the distorted crystal.", "The layer was relaxed with about 14 Å of vacuum between its images, keeping its symmetry, and wasn't tested for distortions or unstable vibrations. Its cell is converged to about 0.3% by its stress, with any steps made between relaxations in fixed cells.", "The space group and the ground state are the bulk crystal's, as are the sizes of the errors in the later notes, though their warnings about the method hold for the layer too.", "The remaining notes are on the crystal's structure and ground state.", "r²SCAN puts the magnetic metals Cr, Fe and Co too low in energy beside many of their compounds, so one that has been made can seem unstable, most of all where that element is among its competing phases.", "r²SCAN+rVV10 can give a metal moments that are too large, or that the real one lacks, and can choose the wrong order."], "caution": "Some of these results are doubtful; see the notes after them.", "values": {"exfoliation_energy_meV_per_Å2": 63.8, "exfoliation_energy_meV_per_atom": 222, "layer_band_gap_eV": 0.0, "layer_states_at_fermi_level_per_eV_per_atom": 0.64, "layer_work_function_eV": 3.02, "layer_magnetic_order": "antiferromagnetic", "layer_thickness_between_outermost_nuclei_Å": 3.55, "layer_strain_when_freed_percent": {"least": -1.5, "greatest": 0.0}, "layer_spacing_in_the_crystal_Å": 7.31, "shortest_contact_between_layers_Å": 4.53}, "structure": {"free_layer": {"layer_group_in_its_standard_setting": "pmmm", "cell": {"a": 3.649, "b": 7.507, "gamma": 90.0}, "columns": ["element", "x", "y", "height_Å", "moment_within_its_sphere_μB"], "atoms": [["La", 0.0, 0.0, -1.774, 0.0], ["La", 0.0, 0.5, -1.774, 0.0], ["La", 0.0, 0.0, 1.774, 0.0], ["La", 0.0, 0.5, 1.774, 0.0], ["Fe", 0.5, 0.25, 0.0, 2.12], ["Fe", 0.5, 0.75, 0.0, -2.12], ["C", 0.5, 0.0, 0.0, 0.0], ["C", 0.5, 0.5, 0.0, 0.0]], "relaxed_in": "r²SCAN+rVV10"}, "bulk_crystal": {"cell": {"a": 3.753, "b": 3.704, "c": 14.625}, "sites": [["La", "4i", 0, 0, 0.3771], ["Fe", "2a", 0, 0, 0], ["C", "2b", 0, 0.5, 0.5]], "relaxed_in": "r²SCAN+rVV10", "starting_structure": "a calculated one from the Alexandria database"}}, "ground_state": {"method": "r²SCAN+rVV10", "program": "dft", "energy_above_hull_meV_per_atom": 24, "magnetic_order": "antiferromagnetic"}, "notes_on_the_results": {"notes": ["The cell given is the layer's magnetic one, with 2 times the area of its chemical cell.", "The shortest contact between the crystal's layers is La–La, which may be partly a chemical bond, unlike those in the van der Waals crystals of our tests.", "The remaining notes are on the crystal's structure and ground state.", "In its magnetic order, a distortion strains the crystal by up to 0.5% and shifts atoms by up to 0.02 Å, which is averaged out in the structure that is given."]}, "run_times": {"this_property": ["r²SCAN+rVV10 single point, 3 runs (8 atoms, 1,080 k-points, spin-polarised): 73 to 90 s each on 16 vCPUs (AMD EPYC), summing to 4.1 min.", "r²SCAN+rVV10 single point, 2 runs (8 atoms, 120 k-points, spin-polarised, cell with vacuum): 41 to 88 s each on 16 vCPUs (AMD EPYC).", "r²SCAN+rVV10 relaxation in a fixed cell, 4 runs (8 atoms, 120 k-points, spin-polarised, cell with vacuum): from 92 s (3 steps) to 2.6 min (4 steps) on 16 vCPUs (AMD EPYC), summing to 7.3 min.", "r²SCAN+rVV10 single point with band energies (8 atoms, 120 k-points, bands at 126 k-points, spin-polarised, cell with vacuum): 69 s on 16 vCPUs (AMD EPYC).", "Together these used 3.9 vCPU-hours."]}}